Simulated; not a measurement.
{"formula": "C6H4Br2", "space_group": "P2_1/c", "property": "relaxed structure and formation energy", "method": {"name": "r²SCAN+rVV10", "program": "dft", "known_error": "On molecular and organic crystals with hydrogen in our tests, none with a Hubbard U, it put 14 formation energies 0.1 eV per atom below their measured enthalpies, and made volumes 5% too small, on average. Its competing phases and elements may have used any of our builds. Put on one zero, their energies agreed within 0.13 meV per atom in nine of ten, but about one magnetic run in fifty ended in another state."}, "notes": ["A learned potential took the relaxation's first steps, and DFT finished it. No distortion of lower symmetry was looked for, except any that an order of spins or orbitals brings, so the crystal may be unstable against one.", "The hull is built from a list of measured and predicted phases of these elements, in the same method. Most of those were relaxed by a learned potential and then loosely by DFT, which in a few left the potential's cell as it was.", "The formation energy leaves out zero-point energy, which matters with so much hydrogen.", "The cohesive energy is relative to free atoms, and not to free molecules.", "An organic compound can lie far above the hull and still keep, since its bonds change only over high barriers.", "A label such as C1 counts that element's sites, in the structure's order.", "The formation energy is relative to graphite, H₂ molecules and solid Br₂.", "In a crystal of molecules, the gap in r²SCAN+rVV10 was typically 35 to 45% narrower than by G₀W₀ in our tests."], "structure": {"cell": {"a": 3.932, "b": 5.664, "c": 14.445, "beta": 98.88}, "sites": [["C", "4e", 0.0022, 0.0695, 0.0929], ["C", "4e", 0.1514, 0.6415, 0.5717], ["C", "4e", 0.1512, 0.7131, 0.4798], ["H", "4e", 0.003, 0.1232, 0.1649], ["H", "4e", 0.2689, 0.622, 0.9638], ["Br", "4e", 0.3626, 0.6616, 0.1708]], "relaxed_in": "r²SCAN+rVV10", "before_relaxation": {"source": "a measured one from the Crystallography Open Database", "space_group": "P2_1/c", "cell": {"a": 4.035, "b": 5.763, "c": 14.411, "beta": 98.92}, "sites": [["C", "4e", 0.0055, 0.0675, 0.0925], ["C", "4e", 0.1523, 0.6388, 0.5703], ["C", "4e", 0.1518, 0.7075, 0.4798], ["H", "4e", 0.0122, 0.1124, 0.1562], ["H", "4e", 0.2569, 0.6516, 0.9664], ["Br", "4e", 0.3596, 0.667, 0.1692]]}}, "values": {"formation_energy_eV_per_atom": 0.034, "energy_above_hull_meV_per_atom": 175, "cohesive_energy_eV_per_atom": 4.85, "band_gap_eV": 3.95, "gap_is_direct": false, "least_direct_gap_eV": 4.12, "density_g_per_cm3": 2.47, "volume_Å3_per_atom": 13.24, "magnetic_order": "none", "dimensions_of_bonding": 0, "is_polar": false, "nearest_neighbours_Å": {"C–H": 1.08, "C–C": 1.39, "C–Br": 1.9}, "neighbours": {"C1": "1 H at 1.08 Å and 2 C at 1.39 Å (C–C–C 119°)", "C2": "2 C at 1.39 Å (122° apart) and 1 Br at 1.90 Å", "C3": "1 H at 1.08 Å and 2 C at 1.39 Å (C–C–C 119°)", "H1": "1 C at 1.08 Å", "H2": "1 C at 1.08 Å", "Br": "1 C at 1.90 Å"}, "lowest_mixture_of_other_formulas": [{"formula": "C", "share_of_atoms": 0.458}, {"formula": "HBr", "space_group": "Cmc2_1", "share_of_atoms": 0.333, "formation_energy_eV_per_atom": -0.264, "structure_is_from": "the Materials Project"}, {"formula": "CH4", "space_group": "I-43m", "share_of_atoms": 0.208, "formation_energy_eV_per_atom": -0.258, "structure_is_from": "the Materials Project"}], "energy_above_that_mixture_meV_per_atom": 175}, "measured": ["Measured at 150 K: a = 4.035 Å, b = 5.763 Å, c = 14.411 Å and β = 98.92° (Saha and Desiraju, Journal of the American Chemical Society, 2017; COD 4125697). The relaxed volume is 4.0% smaller. In the measured cell, the relaxed fractional coordinates put every atom but H within 0.04 Å of its measured place, and every H within 0.19 Å. A measured place of H is often rough, above all where it was found with X-rays, which hardly see H and put it too near the atom that it is bonded to.", "Measured: volume 13.79 Å³/atom (150 K, diffraction)."], "notes_on_the_results": {"notes": ["The strongest bonds, judged by their lengths, form separate C₆H₄Br₂ groups, and the shortest contact between those is H–H at 2.39 Å. Between atoms other than H it is C–C at 3.52 Å.", "Another structure of this formula, in space group P2_12_12_1, made of separate C₆H₄Br₂ molecules whose atoms are bonded differently, lies 4 meV per atom above the crystal, which counts as a tie, and its volume is about 3% larger.", "The relaxed crystal is itself among the listed phases, and the Materials Project or the COD lists a sample in its space group.", "No moments survive from a start with parallel spins.", "The band gap is indirect, from a point near k = (0.1, 0.31, −0.28) to a point near k = (0.5, 0.4, 0). The least direct gap lies at a point near k = (0.5, 0.4, 0). Here k is in the reciprocal axes of the conventional cell."]}, "run_times": {"relaxation_and_ground_state": ["The learned potential PET-MAD, first guess at the structure, which DFT may not use (24 atoms): 12 s on 4 vCPUs (Intel Xeon).", "r²SCAN+rVV10 single point (24 atoms, 30 k-points, spin-polarised): 8 s on 16 vCPUs (AMD EPYC).", "r²SCAN+rVV10 relaxation, 3 runs (24 atoms): from 6 s (30 k-points, 2 steps) to 14 s (30 k-points, 11 steps) on 16 vCPUs (AMD EPYC), summing to 30 s.", "r²SCAN+rVV10 single point with band energies, 2 runs (24 atoms, 30 k-points): 6 s (bands at 19 k-points) and 10 s (bands at 71 k-points) on 16 vCPUs (AMD EPYC).", "Together these used 15 vCPU-minutes."]}}